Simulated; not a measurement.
{"formula": "Pr3Si2O8Cl", "space_group": "C2/c", "property": "Bader charges", "method": {"name": "r²SCAN, with Bader's analysis of the density", "program": "our DFT code", "known_error": "In our tests on ten compounds of lanthanides with 4f in the core, our DFT code's charge on the lanthanide was 0.03 to 0.08 e higher than VASP's, and no other element's differed by more."}, "notes": ["A Bader charge is not an oxidation state: in a salt it's usually smaller, and in an alloy it also counts how the atoms share the space.", "Our own script averages the atoms' charges, and gives any maximum of the density on a bond between two like atoms of a non-metal or metalloid to those atoms.", "The remaining notes are on the crystal's structure and ground state.", "Pr is calculated as trivalent, with its 4f electrons held in the core, so their moment and levels are left out. Its PAW file is pslibrary's, regenerated with an added f projector that was set by agreement with VASP.", "Pr's filled 4f level can really lie above the anions' bands, and narrow the gap greatly.", "The gap in r²SCAN is usually too narrow, unless a real 4f level lies inside it."], "structure": {"cell": {"a": 14.268, "b": 6.477, "c": 8.834, "beta": 98.27}, "sites": [["Pr", "4e", 0, 0.071, 0.25], ["Pr", "8f", 0.1862, 0.3943, 0.672], ["Si", "8f", 0.1584, 0.0538, 0.0264], ["O", "8f", 0.0778, 0.1242, 0.5342], ["O", "8f", 0.1459, 0.2358, 0.1469], ["O", "8f", 0.1541, 0.1136, 0.8476], ["O", "8f", 0.239, 0.4416, 0.4192], ["Cl", "4e", 0, 0.5228, 0.25]], "relaxed_in": "r²SCAN", "starting_structure": "a calculated one from the Materials Project"}, "values": {"mean_charges_e": {"Pr": 2.3, "Si": 3.3, "O": -1.59, "Cl": -0.76}, "mean_basin_volumes_Å3": {"Pr": 17.0, "Si": 2.7, "O": 14.5, "Cl": 29.3}}, "ground_state": {"method": "r²SCAN", "program": "our DFT code", "energy_above_hull_meV_per_atom": 0, "magnetic_order_without_4f_moments": "none"}, "run_times": {"this_property": ["Our DFT code, r²SCAN single point with Bader charges (28 atoms, 120 k-points): 23 s on 16 vCPUs (AMD EPYC)."]}}